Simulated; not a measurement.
{"formula": "Ni4IrCu", "space_group": "C2/m", "property": "relaxed structure and formation energy", "method": {"name": "r²SCAN", "program": "our DFT code", "known_error": "On magnetic metals in our tests, it missed measured formation enthalpies by 0.08 eV per atom and volumes by 2% on average. Its competing phases and elements may have used any of our builds. Put on one zero, their energies agreed within 0.13 meV per atom in nine of ten, but about one magnetic run in fifty ended in another state."}, "notes": ["A learned potential took the relaxation's first steps, and DFT finished it. No distortion of lower symmetry was looked for, except any that an order of spins or orbitals brings, so the crystal may be unstable against one.", "The values with spin–orbit coupling rest on a further run, with no atom moved and the spins started along c. All the others leave it out.", "The hull is built from a list of measured and predicted phases of these elements, in the same method. Most of those were relaxed by a learned potential and then loosely by DFT, which in a few left the potential's cell as it was.", "In our tests the cohesive energies of 22 transition metals missed by 0.4 eV per atom on average, and a compound carries its elements' errors in proportion.", "The states at the Fermi level are averaged over about 0.1 eV.", "A label such as Ni1 counts that element's sites, in the structure's order.", "The formation energy is relative to ferromagnetic fcc Ni, fcc Ir and fcc Cu.", "Our list of phases has no other structure of this formula, so none was compared.", "r²SCAN can give a metal moments that are too large, or that the real one lacks, and can choose the wrong order."], "structure": {"cell": {"a": 4.371, "b": 7.571, "c": 4.383, "beta": 109.49}, "sites": [["Ni", "4g", 0, 0.3328, 0], ["Ni", "4h", 0, 0.1679, 0.5], ["Ir", "2a", 0, 0, 0], ["Cu", "2d", 0, 0.5, 0.5]], "relaxed_in": "r²SCAN", "before_relaxation": {"source": "a calculated one from the Alexandria database", "space_group": "C2/m", "cell": {"a": 4.409, "b": 7.63, "c": 4.425, "beta": 109.25}, "sites": [["Ni", "4g", 0, 0.3319, 0], ["Ni", "4h", 0, 0.1664, 0.5], ["Ir", "2a", 0, 0, 0], ["Cu", "2d", 0, 0.5, 0.5]]}}, "values": {"formation_energy_eV_per_atom": 0.03, "energy_above_hull_meV_per_atom": 37, "cohesive_energy_eV_per_atom": 4.91, "band_gap_eV": 0.0, "states_at_fermi_level_per_eV_per_atom": 1.05, "unenhanced_sommerfeld_coefficient_mJ_per_K2_per_mol_of_atoms": 2.49, "density_g_per_cm3": 11.91, "volume_Å3_per_atom": 11.39, "magnetic_order": "ferromagnetic", "kind_of_order_is_decided_in_this_method": true, "net_moment_μB_per_formula_unit": 3.34, "formation_energy_with_spin_orbit_eV_per_atom": 0.025, "band_gap_with_spin_orbit_eV": 0.0, "states_at_fermi_level_with_spin_orbit_per_eV_per_atom": 1.15, "dimensions_of_bonding": 3, "is_polar": false, "nearest_neighbours_Å": {"Ni–Cu": 2.51, "Ni–Ni": 2.51, "Ni–Ir": 2.52}, "neighbours": {"Ni1": "7 Ni (4 at 2.52 and 3 at 2.53 Å), 3 Ir (1 at 2.52 and 2 at 2.53 Å) and 2 Cu at 2.53 Å [cuboctahedron]", "Ni2": "7 Ni at 2.51 to 2.54 Å, 3 Cu (1 at 2.51 and 2 at 2.53 Å) and 2 Ir at 2.53 Å [cuboctahedron]", "Ir": "10 Ni (2 at 2.52 and 8 at 2.53 Å) and 2 Cu at 2.53 Å [cuboctahedron]", "Cu": "10 Ni (2 at 2.51 and 8 at 2.53 Å) and 2 Ir at 2.53 Å [cuboctahedron]"}, "lowest_mixture_of_other_formulas": [{"formula": "Ni", "share_of_atoms": 0.5}, {"formula": "NiIr", "space_group": "I4_1/amd", "share_of_atoms": 0.333, "formation_energy_eV_per_atom": -0.021, "structure_is_from": "Alexandria"}, {"formula": "Cu", "share_of_atoms": 0.167}], "energy_above_that_mixture_meV_per_atom": 37}, "repeats": [{"of": "relaxation and ground state", "report": ["VASP relaxed Ni₄IrCu again in r²SCAN, from our DFT code's structure but with its own starting spins, with VASP's own PAW files and energies of the elements. Our DFT code's values are in brackets.", "It has space group C2/m, with a = 4.369 Å (4.371 Å), b = 7.566 Å (7.571 Å), c = 4.384 Å (4.383 Å), β = 109.56° (109.49°).", "Formation energy: 0.030 eV per atom (0.030).", "Volume: 11.38 Å³ per atom (11.39).", "Gap: 0.00 eV (0.00).", "Net moment: 3.31 μB per formula unit (3.34).", "Largest site moment: 0.79 μB (0.79).", "Magnetism: ferromagnetic, with a net moment of 3.31 μB per formula unit (μ₀M = 0.564 T). The moments within atomic spheres, whose radii are about 0.4 of each atom's shortest bond and so grow with it, are Ni1 0.62, Ni2 0.79, Ir 0.64, Cu 0.08 μB.", "This is the lowest state found from 27 collinear starts. On the structure relaxed from parallel spins, rougher runs with fewer k-points give the states these energies in meV per Ni or Ir atom, by the share of pairs that are opposed: parallel, 0; none of Ni2–Ni2 at 2.51 Å, half of Ni1–Ni2 at 2.52 Å and 2/5 of Ni2–Ni2 at 4.37 Å (0.2 to 0.7 μB on Ni and 0.2 μB on Ir), +32; half of Ni2–Ni2 at 2.51 Å, 1/4 of Ni1–Ni2 at 2.52 Å and 7/10 of Ni2–Ni2 at 4.37 Å (0.4 μB on Ni and 0.1 μB on Ir), +36; all of Ni2–Ni2 at 2.51 Å, half of Ni1–Ni2 at 2.52 Å and 3/5 of Ni2–Ni2 at 4.37 Å (0.3 μB on Ni and 0.2 μB on Ir), +38. With each relaxed and with the full k-points, the best other state (none of Ni2–Ni2 at 2.51 Å and 2/5 at 4.37 Å) lies 30 meV per Ni or Ir atom higher. The list leaves out further states, from +39 up."], "run_times": {"this_calculation": ["The learned potential PET-OMat, finite-difference Hessian to precondition DFT's relaxation, 7 runs: from 8 s to 20 s (both of those: 12 atoms) on 4 vCPUs, summing to 1.7 min."]}}], "run_times": {"relaxation_and_ground_state": ["The learned potential PET-OMat, first guess at the structure, which DFT may not use (6 atoms): 9 s on 4 vCPUs (AMD EPYC).", "Our DFT code, r²SCAN single point, 9 runs (6 atoms): from 11 s (9×9×9 k-mesh, light settings) to 64 s (9×9×9 k-mesh, spin-polarised, light settings) on 4 vCPUs (AMD EPYC), summing to 4.7 min.", "Our DFT code, r²SCAN single point, 19 runs (spin-polarised): from 8 s (6 atoms, 800 k-points, light settings) to 50 s (12 atoms, 400 k-points, light settings) on 16 vCPUs (AMD EPYC), summing to 8.7 min.", "Our DFT code, r²SCAN relaxation, 4 runs (spin-polarised, 5 steps): from 16 s (6 atoms, 576 k-points) to 47 s (12 atoms, 300 k-points) on 16 vCPUs (AMD EPYC), summing to 2.3 min.", "Our DFT code, r²SCAN single point, 8 runs (12 atoms, spin-polarised): from 63 s (720 k-points) to 6.8 min (400 k-points, light settings) on 16 vCPUs (AMD EPYC), summing to 18 min.", "Our DFT code, r²SCAN single point with band energies, 2 runs (6 atoms, 11×11×11 k-mesh, bands at 470 k-points, spin-polarised): 22 to 26 s each on 16 vCPUs (AMD EPYC).", "Our DFT code, r²SCAN single point with density of states (6 atoms, 294 k-points, 2,352-point k-mesh for the density of states, spin-polarised): 16 s on 16 vCPUs (AMD EPYC).", "Our DFT code, r²SCAN+SOC single point with density of states (6 atoms, 294 k-points, 2,352-point k-mesh for the density of states): 43 s on 16 vCPUs (AMD EPYC).", "Together these used 8.6 vCPU-hours."]}}